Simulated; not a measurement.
{"title": "The residual resistivity of NiAl (CsCl type) with Sn on sites of Al, 11.8 for each 100 of all its sites, which is 24% of its Al sites", "composition, at.%": {"Ni": 50.0, "Al": 38.2, "Sn": 11.8}, "the perfect crystal": "NiAl (CsCl type), Pm-3m (221)", "series": ["The residual resistivity of NiAl (CsCl type) with Sn on sites of Al", "The residual resistivity of NiAl (CsCl type) with defects, about 12 for each 100 of all the crystal's sites", "The residual resistivity of aluminides with Sn on sites of Al, about 12 for each 100 of all the crystal's sites"], "method": "The Kubo–Greenwood formula, summed by our own script on the levels and velocities of plane-wave PAW DFT in VASP 6.6.1, in r²SCAN, PBEsol and LDA, all on structures that PBEsol relaxed at 400 eV on 2×2×2 k-points. Each method has one self-consistent run on each cell, on 8 other inequivalent k-points, at 400 eV, with a Gaussian smearing of 0.1 eV and the PBE PAW datasets Al, Ni and Sn. These cells have no spin, since PBEsol, begun with parallel moments, had kept none over 0.15 μB by the end of its relaxation, though its iterations can lose weak ones. A periodic cell conducts perfectly by itself, so each one's conductivity, as a mean over directions, was summed with an added scattering rate η of 0.1 to 0.5 eV (a Lorentzian's half width), and fitted to 1/(ρ + aη) + cη. The result is the cells' mean ρ, and the extrapolation is our own. The atoms are at rest, so it leaves out phonons, as well as grain boundaries, surfaces, spin–orbit coupling and localisation beyond the cell.", "structures found by": "Three supercells of different shapes each had 106 Ni and 106 Al sites. In each, 25 random Al atoms were replaced by Sn. Each cell was shaken and relaxed on the learned potential PET-MAD, and PBEsol then relaxed its atoms and its cell. The disorder is frozen in, and wasn't annealed. We didn't calculate whether the crystal would hold so much, or would hold it in this form, so a real film may instead have other defects, clusters or a second phase.", "our tests": "We compared about 680 of our results with about 3 defects for each 100 sites, in PBEsol, with the dilute limit by another method and program, which they needn't match exactly. In hosts with ample carriers, about 530 defects with no spin gave a median of 0.99 times that limit, with four fifths between 0.78 and 1.22 times, and all between 0.3 and 2.5. Another 70 weak scatterers, whose limit is under 5 µΩ·cm, gave 0.8 to 2.3 times, and 34 that were run with spin 0.2 to 1.9. In semimetals and other hosts with few carriers, 46 gave 0.1 to 3.3 times. That leaves out the cases that we call unresolved and ten whose guests lay in another place, and no larger amount was compared. The functionals share these errors, so their spread is no bound on them.", "lab check": "This method narrowly passed its lab check on crystals. r²SCAN (or PBEsol, for three with moments) was off by a factor of 1.32 on average, where our limit for passing is 1.35, against the measured residual resistivities of 21 crystals with 2 to 26% of vacancies or solutes. It gave 0.6 to 1.3 times the measured value, but 3.5 times for one nitride whose perfect crystal is unstable. It put in the right order all ten pairs that differ only in amount, and whose measured values differ by over 20%. None had interstitials or exchanged atoms, and none was of NiAl, TiN, Ru, Mo, Rh or Ir.", "results": {"r²SCAN": {"the residual resistivity, in µΩ·cm": 9.4, "the same from each cell alone, µΩ·cm": [10.3, 9.0, 8.7], "the same from η of 0.2 to 0.6 eV, µΩ·cm": 11.1, "the same for the perfect crystal, which should give zero, µΩ·cm": 0.3, "states at the Fermi level, per eV and atom": 0.32, "the perfect crystal's states there": 0.38}, "PBEsol": {"the residual resistivity, in µΩ·cm": 9.4, "the same from each cell alone, µΩ·cm": [10.2, 9.3, 8.7], "the same from η of 0.2 to 0.6 eV, µΩ·cm": 11.0, "the same for the perfect crystal, which should give zero, µΩ·cm": 0.3, "states at the Fermi level, per eV and atom": 0.34, "the perfect crystal's states there": 0.39}, "LDA": {"the residual resistivity, in µΩ·cm": 9.4, "the same from each cell alone, µΩ·cm": [10.3, 9.4, 8.5], "the same from η of 0.2 to 0.6 eV, µΩ·cm": 10.9, "the same for the perfect crystal, which should give zero, µΩ·cm": 0.3, "states at the Fermi level, per eV and atom": 0.34, "the perfect crystal's states there": 0.39}}, "the methods' range, as % of their mean": 0, "the resistivity over the number of defects for each 100 of all the sites, µΩ·cm": {"r²SCAN": 0.8, "PBEsol": 0.8, "LDA": 0.8}, "each element's rough share of the states at the Fermi level within the atoms' spheres, in r²SCAN, %": {"Ni": 85, "Al": 7, "Sn": 8}, "the relaxed cells, in PBEsol": {"density, g/cm³": 7.08, "the perfect crystal's density, g/cm³": 6.1, "swelling over the perfect crystal with as many sites, % by volume (unsure by 0.5 points or more)": 7.8, "the largest principal strain of any cell against the perfect crystal, at equal volumes, % (unsure by up to 2 points)": 0.5, "rms move of the atoms from their sites, Å": 0.11, "shortest and typical distance from an atom of the first element to the nearest of the second, Å": {"Sn–Sn": [2.93, 3.04], "Sn–Al": [2.83, 2.9], "Sn–Ni": [2.51, 2.56], "Al–Al": [2.77, 2.84], "Al–Ni": [2.37, 2.45], "Ni–Ni": [2.67, 2.78]}}, "the first cell": {"vectors, Å": [[0.023, -11.762, 5.828], [2.958, -5.9, -11.681], [14.642, 2.908, 2.905]], "atoms, Å": [["Al", 4.51, -10.39, -7.41], ["Al", 4.51, -16.19, -4.42], ["Al", 4.52, -13.3, -4.46], ["Al", 4.42, -10.26, -1.4], ["Al", 4.36, -10.24, 1.41], ["Al", 4.35, -10.22, 4.35], ["Al", 4.44, -7.39, -4.31], ["Al", 4.41, -7.44, -1.4], ["Al", 4.38, -7.39, 1.42], ["Al", 4.4, -7.38, 4.32], ["Al", 4.48, -4.42, -7.4], ["Al", 4.41, -4.49, 1.46], ["Al", 7.35, -10.38, -7.38], ["Al", 4.33, -13.13, 1.43], ["Al", 4.36, -1.48, 1.47], ["Al", 7.37, -16.14, -4.4], ["Al", 7.34, -13.25, -4.41], ["Al", 7.43, -13.24, -1.53], ["Al", 7.4, -10.36, -4.42], ["Al", 7.34, -10.28, -1.45], ["Al", 7.37, -10.23, 1.42], ["Al", 7.43, -7.38, -7.41], ["Al", 7.4, -7.4, -1.39], ["Al", 7.36, -7.4, 1.46], ["Al", 7.32, -7.4, 4.28], ["Al", 7.39, -4.43, -7.4], ["Al", 7.44, -4.52, -1.37], ["Al", 7.37, -4.52, 1.42], ["Al", 7.44, -1.53, -1.41], ["Al", 10.3, -7.35, -7.34], ["Al", 10.33, -16.16, -4.37], ["Al", 10.31, -13.3, -1.49], ["Al", 10.21, -10.26, -4.42], ["Al", 10.31, -10.28, 1.49], ["Al", 10.34, -10.28, 4.35], ["Al", 10.29, -7.36, -4.42], ["Al", 10.3, -7.37, -1.42], ["Al", 10.31, -7.4, 1.45], ["Al", 10.3, -7.41, 4.29], ["Al", 13.28, -13.33, -4.4], ["Al", 10.3, -4.44, -7.36], ["Al", 10.33, -4.51, -4.4], ["Al", 10.3, -4.5, -1.43], ["Al", 10.28, -4.49, 1.45], ["Al", 10.29, -4.47, 4.3], ["Al", 10.31, -1.51, -1.4], ["Al", 10.28, -1.48, 1.45], ["Al", 13.14, -7.38, -7.35], ["Al", 10.22, 1.48, 1.44], ["Al", 13.21, -13.31, -1.41], ["Al", 13.2, -10.29, -1.42], ["Al", 13.18, -10.29, 1.46], ["Al", 13.2, -10.27, 4.34], ["Al", 13.12, -7.33, -4.44], ["Al", 13.13, -7.36, -1.42], ["Al", 13.17, -7.37, 1.49], ["Al", 13.19, -7.38, 4.36], ["Al", 13.2, -7.37, 7.29], ["Al", 13.17, -4.44, -7.3], ["Al", 13.13, -4.46, -4.41], ["Al", 13.11, -4.49, -1.44], ["Al", 13.16, -4.52, 1.48], ["Al", 13.18, -4.5, 4.31], ["Al", 13.18, -1.53, -4.37], ["Al", 13.1, -1.52, -1.53], ["Al", 16.12, -4.4, -7.28], ["Al", 16.14, -13.31, -1.53], ["Al", 16.02, -10.24, 1.51], ["Al", 1.43, -13.1, 1.46], ["Al", 16.04, -7.39, -1.41], ["Al", 1.41, -10.26, -1.41], ["Al", 1.47, -10.28, 1.44], ["Al", 1.51, -10.28, 4.36], ["Al", 16.07, -4.45, -4.47], ["Al", 1.45, -7.43, -1.4], ["Al", 1.48, -7.43, 1.45], ["Al", 4.52, -13.31, -7.35], ["Al", 1.46, -4.43, -1.39], ["Al", 1.53, -4.44, 1.43], ["Al", 1.48, -1.38, -1.44], ["Al", 4.46, -7.33, -10.27], ["Ni", 0.15, -5.94, 2.86], ["Ni", 3.06, -17.58, -5.8], ["Ni", 3.07, -14.77, -5.84], ["Ni", 3.09, -14.81, -3.05], ["Ni", 3.12, -11.84, -5.92], ["Ni", 2.81, -11.63, -2.8], ["Ni", 2.88, -11.7, 0.0], ["Ni", 2.92, -11.69, 2.86], ["Ni", 3.02, -8.8, -8.85], ["Ni", 3.09, -8.84, -5.86], ["Ni", 2.95, -8.86, -2.81], ["Ni", 2.92, -8.85, -0.01], ["Ni", 2.95, -8.84, 2.87], ["Ni", 2.98, -5.87, -8.85], ["Ni", 2.99, -5.96, -5.87], ["Ni", 2.91, -6.05, -2.85], ["Ni", 2.86, -6.0, 0.03], ["Ni", 2.95, -5.94, 2.85], ["Ni", 2.85, -14.54, 0.07], ["Ni", 2.84, -2.79, -2.92], ["Ni", 2.87, -2.91, 0.04], ["Ni", 2.93, 0.06, 0.05], ["Ni", 5.94, -14.71, -5.86], ["Ni", 5.95, -14.72, -2.97], ["Ni", 5.94, -11.83, -5.93], ["Ni", 6.03, -11.77, -2.91], ["Ni", 5.87, -11.65, 0.0], ["Ni", 5.76, -11.61, 2.79], ["Ni", 5.96, -8.93, -8.84], ["Ni", 5.95, -8.97, -5.98], ["Ni", 5.9, -8.83, -2.79], ["Ni", 5.9, -8.83, 0.0], ["Ni", 5.81, -8.81, 2.82], ["Ni", 5.77, -8.81, 5.83], ["Ni", 5.96, -5.84, -8.83], ["Ni", 5.94, -5.82, -5.97], ["Ni", 5.9, -5.99, -2.8], ["Ni", 5.94, -5.99, 0.03], ["Ni", 5.82, -5.99, 2.83], ["Ni", 5.97, -3.0, -6.0], ["Ni", 6.0, -3.03, -2.75], ["Ni", 5.95, -3.05, 0.02], ["Ni", 5.77, -3.0, 2.84], ["Ni", 5.8, 0.11, 0.11], ["Ni", 8.82, -14.74, -2.93], ["Ni", 8.72, -11.82, -5.9], ["Ni", 8.75, -11.75, -2.95], ["Ni", 8.77, -11.74, -0.01], ["Ni", 8.92, -11.77, 2.96], ["Ni", 8.82, -8.86, -5.94], ["Ni", 8.84, -8.83, -2.91], ["Ni", 8.82, -8.83, 0.06], ["Ni", 8.87, -8.82, 2.86], ["Ni", 8.92, -8.82, 5.78], ["Ni", 8.8, -5.85, -8.79], ["Ni", 8.89, -5.91, -5.99], ["Ni", 8.92, -5.97, -2.82], ["Ni", 8.85, -5.96, 0.04], ["Ni", 8.87, -5.98, 2.85], ["Ni", 8.84, -2.99, -6.01], ["Ni", 8.88, -3.01, -2.74], ["Ni", 8.89, -3.04, 0.0], ["Ni", 8.92, -3.0, 2.85], ["Ni", 8.92, 0.01, -0.03], ["Ni", 11.82, -14.74, -2.91], ["Ni", 11.85, -11.93, -6.0], ["Ni", 11.84, -11.92, -2.83], ["Ni", 11.86, -11.8, 0.0], ["Ni", 11.79, -11.72, 2.94], ["Ni", 11.72, -8.75, -5.88], ["Ni", 11.72, -8.71, -2.95], ["Ni", 11.79, -8.81, 0.06], ["Ni", 11.76, -8.84, 2.91], ["Ni", 11.7, -8.78, 5.76], ["Ni", 11.8, -5.85, -8.78], ["Ni", 11.71, -5.91, -5.9], ["Ni", 11.71, -5.94, -2.93], ["Ni", 11.72, -5.94, 0.04], ["Ni", 11.73, -5.93, 2.91], ["Ni", 11.68, -5.98, 5.73], ["Ni", 11.74, -3.05, -5.89], ["Ni", 11.74, -3.08, -2.87], ["Ni", 11.68, -3.05, -0.03], ["Ni", 11.64, -3.04, 2.9], ["Ni", 11.67, 0.01, -0.07], ["Ni", 11.58, 0.04, 2.95], ["Ni", 14.61, -14.7, -2.86], ["Ni", 14.61, -11.91, -2.87], ["Ni", 14.56, -11.79, 0.01], ["Ni", 14.58, -11.71, 2.91], ["Ni", 14.54, -8.86, -5.92], ["Ni", 14.52, -8.75, -2.86], ["Ni", 14.59, -8.78, 0.04], ["Ni", 14.6, -8.81, 2.92], ["Ni", 14.69, -8.77, 5.81], ["Ni", 14.56, -5.86, -5.87], ["Ni", 14.46, -5.94, -2.95], ["Ni", 14.57, -5.95, 0.06], ["Ni", 14.62, -5.93, 2.92], ["Ni", 14.71, -5.99, 5.77], ["Ni", 14.59, -3.03, -5.86], ["Ni", 14.51, -3.06, -2.97], ["Ni", 14.63, -3.16, 0.05], ["Ni", 14.72, -3.08, 2.92], ["Ni", 14.67, 0.15, 0.01], ["Ni", 14.78, 0.02, 2.93], ["Sn", 4.41, -13.21, -1.51], ["Sn", 4.46, -10.34, -4.35], ["Sn", 4.5, -7.37, -7.37], ["Sn", 4.41, -4.37, -4.42], ["Sn", 4.36, -4.5, -1.39], ["Sn", 4.45, -1.4, -1.45], ["Sn", 7.33, -10.3, 4.36], ["Sn", 7.35, -7.44, -4.42], ["Sn", 10.31, -13.23, -4.43], ["Sn", 7.47, -4.45, -4.37], ["Sn", 7.35, -4.46, 4.31], ["Sn", 7.28, -13.2, 1.47], ["Sn", 7.36, -1.48, 1.45], ["Sn", 10.32, -10.32, -1.46], ["Sn", 10.31, -1.53, -4.38], ["Sn", 13.11, -10.35, -4.39], ["Sn", 16.17, -10.4, -4.47], ["Sn", 13.2, -1.54, 1.37], ["Sn", 13.18, -1.5, 4.34], ["Sn", 13.15, 1.54, 1.5], ["Sn", 16.15, -10.33, -1.43], ["Sn", 16.13, -7.35, -4.33], ["Sn", 16.1, -4.57, -1.52], ["Sn", 16.13, -1.48, -4.43], ["Sn", 1.35, -4.4, -4.29]]}, "run_times": ["relaxations with the learned potential PET-MAD, and not DFT, 4 runs (212 atoms): 32 to 39 s each on 4 vCPUs (AMD EPYC).", "PBEsol test for moments, in VASP, 4 runs (212 atoms): 1,437 to 2,316 s each on 32 vCPUs (AMD EPYC, Intel Xeon).", "PBEsol relaxation, in VASP, 4 runs (212 atoms): 535 to 2,777 s each on 32 vCPUs (AMD EPYC, Intel Xeon).", "r²SCAN single point with optical matrix elements, in VASP, 6 runs (212 atoms): 2,941 to 4,125 s each on 32 vCPUs (AMD EPYC, Intel Xeon).", "PBEsol single point with optical matrix elements, in VASP, 6 runs (212 atoms): 1,265 to 3,507 s each on 32 vCPUs (AMD EPYC, Intel Xeon).", "LDA single point with optical matrix elements, in VASP, 6 runs (212 atoms): 1,559 to 3,003 s each on 32 vCPUs (AMD EPYC, Intel Xeon)."]}